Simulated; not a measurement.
{"formula": "C13H10ClNO", "space_group": "P-1", "property": "refractive index and optical absorption", "method": {"name": "r²SCAN+rVV10 by independent particles, moved to HSE06's gap, without excitons, local fields, phonons or spin–orbit coupling", "program": "dft", "known_error": "In our tests on three crystals of molecules or rare-gas atoms the refractive index was 6 to 9% too high, partly because their relaxed cells are denser than the measured ones."}, "notes": ["Local fields, which are strong in a molecule or a molecular ion, would lower the index most along its bonds, and can halve the birefringence, though they hardly changed a carbonate's.", "The onsets rest on HSE06's gap, which is too narrow in such crystals, and leave out excitons, which lower a real edge and so take back much of that error, or reverse it. In our two tests, that gap lay 0.3 and 0.4 eV above the measured edge of absorption.", "The remaining notes are on the crystal's structure and ground state.", "In a crystal of molecules, the gap in r²SCAN+rVV10 was typically 35 to 45% narrower than by G₀W₀ in our tests."], "values": {"refractive_index_at_long_wavelengths": 1.85, "electronic_permittivity": 3.44, "refractive_index_at_589_nm": 1.92, "refractive_index_at_589_nm_by_polarisation": {"nearly perpendicular to the ac plane": 1.62, "at 3° from a": 1.92, "at 14° from c": 2.18}, "birefringence_at_long_wavelengths": 0.472, "birefringence_at_589_nm": 0.554, "abbe_number": 17, "onset_of_direct_absorption_at_1_per_μm_eV": 4.02, "onset_above_band_gap_eV": 0.02, "onset_of_direct_absorption_at_10_per_μm_eV": 4.1, "direct_absorption_at_589_nm_per_μm": 0, "efficiency_of_an_ideal_solar_cell_0.5_μm_thick_by_direct_absorption_percent": 0.0}, "structure": {"cell": {"a": 5.384, "b": 7.337, "c": 13.601, "alpha": 106.96, "beta": 100.92, "gamma": 90.04}, "sites": [["C", "2i", 0.016, 0.2269, 0.1478], ["C", "2i", 0.078, 0.6775, 0.6785], ["C", "2i", 0.1426, 0.6894, 0.784], ["C", "2i", 0.1484, 0.2516, 0.3604], ["C", "2i", 0.2068, 0.1756, 0.6618], ["C", "2i", 0.2095, 0.1722, 0.7634], ["C", "2i", 0.2413, 0.157, 0.187], ["C", "2i", 0.3098, 0.1692, 0.2926], ["C", "2i", 0.3732, 0.6643, 0.1803], ["C", "2i", 0.377, 0.6641, 0.2825], ["C", "2i", 0.4137, 0.257, 0.638], ["C", "2i", 0.4189, 0.2534, 0.8413], ["C", "2i", 0.4253, 0.2592, 0.5298], ["H", "2i", 0.0362, 0.7848, 0.9349], ["H", "2i", 0.0408, 0.2772, 0.5002], ["H", "2i", 0.0428, 0.1108, 0.6014], ["H", "2i", 0.0523, 0.106, 0.782], ["H", "2i", 0.2052, 0.618, 0.626], ["H", "2i", 0.2118, 0.6012, 0.1183], ["H", "2i", 0.2176, 0.6004, 0.3012], ["H", "2i", 0.3184, 0.633, 0.8125], ["H", "2i", 0.3658, 0.0898, 0.1347], ["H", "2i", 0.4836, 0.1124, 0.3219], ["O", "2i", 0.3709, 0.737, 0.4985], ["N", "2i", 0.1956, 0.2578, 0.4665], ["Cl", "2i", 0.419, 0.249, 0.9682]], "relaxed_in": "r²SCAN+rVV10", "starting_structure": "a measured one from the Crystallography Open Database"}, "ground_state": {"method": "r²SCAN+rVV10", "program": "dft", "energy_above_hull_meV_per_atom": 224, "magnetic_order": "none"}, "notes_on_the_results": {"notes": ["Every transition is moved up by 0.76 eV, which makes the least direct gap 4.02 eV, as in HSE06. The band gap in HSE06 is 4.00 eV, and without phonons nothing is absorbed between the two.", "The transition across r²SCAN+rVV10's least direct gap, at Γ, is weak: its Kane energy 2|p|²/m is 0.82 eV, as a mean over polarisations. The first transition at that point whose mean Kane energy is 1 eV or more lies 0.58 eV higher. But absorption is strong just above that gap, so the transition across the least direct gap doesn't describe the edge.", "Some polarisation reaches 1 per μm at 4.02 eV, and at 4.64 eV all of them do, a spread of 0.62 eV. The first polarisation lies at 7° from c and the last at 20° from b, 74° apart. In between, the strongest absorption falls back to 0.02 per μm, at 4.48 eV.", "Up to 11 eV, the mean ε₂, smoothed by 0.1 eV, has 6 peaks, of which the lowest in energy and the most prominent are 4.2 at 4.3 eV, 3.6 at 5.1 eV, 5.6 at 6.1 eV and 2.2 at 10.2 eV.", "The remaining notes are on the crystal's structure and ground state.", "Its volume ends 8% smaller than in the measured structure from which it began. The calculation leaves out thermal and zero-point expansion."]}, "run_times": {"this_property": ["HSE06 single point with band energies (52 atoms, 12 k-points, bands at 5 k-points): 31 s on 16 vCPUs (AMD EPYC).", "r²SCAN+rVV10 single point with independent-particle optics (52 atoms, 36 k-points, 18-point k-mesh for the optics, 204 bands, k·p interpolation between the k-points): 41 s on 16 vCPUs (AMD EPYC).", "r²SCAN+rVV10 single point with independent-particle optics (52 atoms, 36 k-points, 1 k-point for the optics, 73 empty bands): 27 s on 16 vCPUs (AMD EPYC).", "Together these used 26 vCPU-minutes."]}}